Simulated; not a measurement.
{"formula": "Cs3Nb2AsSe11", "space_group": "Cc", "property": "an insulator's band gap by Slater's half-occupation idea, a semilocal stand-in for GW", "method": {"name": "the DFT-1/2 method, starting from the crystal as relaxed in r²SCAN+rVV10", "program": "VASP 6.6.1; Quantum ESPRESSO 7.5 for the free atoms' tabulated potentials", "run_in": "PBEsol-1/2", "in_general": "Ferreira, Marques and Teles's method (2008) adds to PBEsol the change in an atom's potential on losing half an electron, cut off to give the widest gap. It is self-consistent, without spin–orbit coupling. Against Tran and Blaha's measured gaps (2017), ours average 0.3 eV too wide for 32 semiconductors (at worst 1.0), and too narrow for five wide-gap oxides (0.5), seven wide-gap halides (1.0), and copper(I) oxide and halides (0.9). Quantum ESPRESSO's atomic code gives that change in the potential, and VASP the levels. Our own scripts trim the change, add it to the PAW data, choose the shells and radii, and find the band edges.", "caveats": ["Its base functional and its rule for d shells were kept here partly because the alternatives overshot measured gaps further, and this crystal may have been among those compared."]}, "caution": "Some of these results are doubtful; see the notes after them.", "structure": {"cell": {"a": 15.275, "b": 13.748, "c": 10.223, "beta": 98.51}, "sites": [["Cs", "4a", 0, 0.0682, 0], ["Cs", "4a", 0.1064, 0.4217, 0.7595], ["Cs", "4a", 0.2501, 0.0761, 0.6695], ["Nb", "4a", 0.1967, 0.2325, 0.2742], ["Nb", "4a", 0.3784, 0.2998, 0.0877], ["As", "4a", 0.4628, 0.1658, 0.8279], ["Se", "4a", 0.0268, 0.1659, 0.6712], ["Se", "4a", 0.0874, 0.31, 0.0856], ["Se", "4a", 0.1132, 0.3379, 0.4324], ["Se", "4a", 0.1305, 0.0868, 0.3299], ["Se", "4a", 0.2024, 0.2122, 0.0195], ["Se", "4a", 0.2929, 0.4608, 0.029], ["Se", "4a", 0.3005, 0.4055, 0.2478], ["Se", "4a", 0.3229, 0.2586, 0.4736], ["Se", "4a", 0.3638, 0.1716, 0.2918], ["Se", "4a", 0.3907, 0.1115, 0.013], ["Se", "4a", 0.3954, 0.3221, 0.8352]], "relaxed_in": "r²SCAN+rVV10", "starting_structure": "a measured one from the Crystallography Open Database"}, "values": {"band_gap_in_PBEsol-1/2_in_eV": 1.34, "excess_of_the_least_direct_gap_over_the_band_gap_in_PBEsol-1/2_in_eV": 0.09}, "notes_on_the_results": {"notes": ["Band gap in PBEsol-1/2, by VASP, on the structure that r²SCAN+rVV10 gave: 1.34 eV, indirect, from Γ to a point near k = (0.84, 0, −0.51). The least direct gap is 1.43 eV, at a point near k = (0.72, 0, −0.56). Here k is in the reciprocal axes of the conventional cell.", "In plain PBEsol, the valence top's projection on the atoms' orbitals is 85% Se p. A quarter of an electron was taken from Se 4p, since its atoms are bonded to corrected atoms and share the hole with them.", "The radius was scanned on a coarser k-mesh, where plain PBEsol gives a gap of 1.16 eV. With Se 4p's potential cut off at 1.42, 1.66 and 1.94 Å, the gap is 1.28, 1.33 and 1.32 eV, so 1.77 Å was taken, at the peak of a curve through those.", "With the correction, the projection is 86% Se p at the valence top, and 54% Se p, 19% Nb d and 12% As p at the conduction bottom. Both edges have much Se p in them. The correction lowers all of a shell's orbitals alike, so the method is unreliable for such a gap.", "Band gap in r²SCAN+rVV10 itself, by our DFT code in the ground state: 1.41 eV, indirect, from Γ to a point near k = (0.89, 0, −0.56)."], "on_the_method": {"caveats": ["With the correction, the projection is 86% Se p at the valence top, and 54% Se p, 19% Nb d and 12% As p at the conduction bottom. Both edges have much Se p in them. The correction lowers all of a shell's orbitals alike, so the method is unreliable for such a gap."]}}, "run_times": {"this_calculation": ["VASP, PBEsol-1/2 ground state and band-edge search, with the coarser runs that choose the correction (34 atoms, 12 k-points): 53 min on 16 vCPUs (AMD EPYC)."]}}